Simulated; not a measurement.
{"series": "Core levels after adsorption of AlCl3 on α-cristobalite SiO₂(101)", "what_changes": "how the surface is ended", "about": "These values are gathered from the members' own records, and the series may have further members that aren't given here. A pair of members is compared in the methods that have both. The methods disagree on it if two put it in opposite orders, each by more than any stated margin, and it's otherwise too close to tell if one is within that margin. Signs are counted likewise. A percentage is null where the mean size is within the margin. Agreement between methods doesn't show that they're right.", "quantities": [{"quantity": "Al 2p3/2 binding energy from the clean face's vacuum level, in eV", "methods_and_checks": ["Plane-wave PAW DFT in VASP 6.6.1, as the difference of total energies with and without a core hole, corrected on a surface for the hole's periodic images. Each functional takes the same structure, which r²SCAN+rVV10 in our DFT code relaxed, mostly from a learned potential's proposal. Each element's binding energies are tied to one measured line, so the functionals' agreement on their size shows little, and it's their changes between members that test them. The runs have a frozen core, and on our test molecules r²SCAN's 2p shifts of Al, Si, P and S were on average 6 to 7% larger than all-electron PySCF's, by up to 0.6 eV, and some metals' were off by as large a share or more. A small shift whose initial- and final-state parts nearly cancel can be off by a larger one. A member with unlike atoms of an element gives the sort that its note names. Unless the quantity names an element, that atom can be of another element from one member to the next, as the one that binds comes first. Outside metals each face has its own zero, its vacuum level, so a change of binding energy between faces includes that of their potentials, and spectra wouldn't show it as it stands. Members can differ in their site and coverage, and their own records have the known errors."], "members": [{"member": "α-cristobalite SiO₂(101) with 4.9 Si–CH₃ per nm²", "note": "2p3/2 of Al in AlCl3, bonded to 3 Cl, and to O of the surface; its sort is unchecked against measurements", "r²SCAN": 80.23, "HSE06": 80.18, "PBEsol": 79.94}, {"member": "α-cristobalite SiO₂(101) with 4.9 F per nm²", "note": "2p3/2 of Al in AlCl3, bonded to 3 Cl, and to F of the surface; its sort is unchecked against measurements", "r²SCAN": 81.56, "HSE06": 81.54, "PBEsol": 81.26}, {"member": "α-cristobalite SiO₂(101) with 4.9 Si–H per nm²", "note": "2p3/2 of Al in AlCl3, bonded to 3 Cl, and to O of the surface; its sort is unchecked against measurements", "r²SCAN": 80.68, "HSE06": 80.62, "PBEsol": 80.4}, {"member": "α-cristobalite SiO₂(101) with 4.9 single silanols per nm²", "note": "2p3/2 of Al in AlCl3, bonded to 3 Cl, and to O of the surface; its sort is unchecked against measurements", "r²SCAN": 81.06, "HSE06": 81.03, "PBEsol": 80.79}, {"member": "α-cristobalite SiO₂(101) with 2.4 OSiMe₃ and 2.4 OH per nm²", "note": "2p3/2 of Al in AlCl3, bonded to 3 Cl, and to O of the surface; its sort is unchecked against measurements", "r²SCAN": 80.33, "HSE06": 80.28, "PBEsol": 80.03}], "agreement": {"margin": 0.1, "all methods": {"on_each_member's_sign": {"agree": 5, "disagree": 0}, "on_each_pair's_order": {"agree": 9, "disagree": 0, "too_close_to_tell": 1}}, "HSE06 against r²SCAN": {"on_each_member's_sign": {"agree": 5, "disagree": 0}, "on_each_pair's_order": {"agree": 9, "disagree": 0, "too_close_to_tell": 1}, "mean_difference": -0.042, "mean_absolute_difference_as_percent_of_the_mean_size": 0.1, "mean_absolute_difference_in_changes_between_members_as_percent_of_their_mean_size": 2.9}, "PBEsol against r²SCAN": {"on_each_member's_sign": {"agree": 5, "disagree": 0}, "on_each_pair's_order": {"agree": 9, "disagree": 0, "too_close_to_tell": 1}, "mean_difference": -0.288, "mean_absolute_difference_as_percent_of_the_mean_size": 0.4, "mean_absolute_difference_in_changes_between_members_as_percent_of_their_mean_size": 2.4}}}, {"quantity": "shift from free AlCl3's Al bonded to 3 Cl, in eV", "methods_and_checks": ["Plane-wave PAW DFT in VASP 6.6.1, as the difference of total energies with and without a core hole, corrected on a surface for the hole's periodic images. Each functional takes the same structure, which r²SCAN+rVV10 in our DFT code relaxed, mostly from a learned potential's proposal. Each element's binding energies are tied to one measured line, so the functionals' agreement on their size shows little, and it's their changes between members that test them. The runs have a frozen core, and on our test molecules r²SCAN's 2p shifts of Al, Si, P and S were on average 6 to 7% larger than all-electron PySCF's, by up to 0.6 eV, and some metals' were off by as large a share or more. A small shift whose initial- and final-state parts nearly cancel can be off by a larger one. A member with unlike atoms of an element gives the sort that its note names. Unless the quantity names an element, that atom can be of another element from one member to the next, as the one that binds comes first. Outside metals each face has its own zero, its vacuum level, so a change of binding energy between faces includes that of their potentials, and spectra wouldn't show it as it stands. Members can differ in their site and coverage, and their own records have the known errors."], "members": [{"member": "α-cristobalite SiO₂(101) with 4.9 Si–CH₃ per nm²", "note": "2p3/2 of Al in AlCl3, bonded to 3 Cl, and to O of the surface; counted from free AlCl3's Al bonded to 3 Cl; its sort is unchecked against measurements", "r²SCAN": -2.41, "HSE06": -2.46, "PBEsol": -2.46}, {"member": "α-cristobalite SiO₂(101) with 4.9 F per nm²", "note": "2p3/2 of Al in AlCl3, bonded to 3 Cl, and to F of the surface; counted from free AlCl3's Al bonded to 3 Cl; its sort is unchecked against measurements", "r²SCAN": -1.08, "HSE06": -1.1, "PBEsol": -1.15}, {"member": "α-cristobalite SiO₂(101) with 4.9 Si–H per nm²", "note": "2p3/2 of Al in AlCl3, bonded to 3 Cl, and to O of the surface; counted from free AlCl3's Al bonded to 3 Cl; its sort is unchecked against measurements", "r²SCAN": -1.96, "HSE06": -2.01, "PBEsol": -2.01}, {"member": "α-cristobalite SiO₂(101) with 4.9 single silanols per nm²", "note": "2p3/2 of Al in AlCl3, bonded to 3 Cl, and to O of the surface; counted from free AlCl3's Al bonded to 3 Cl; its sort is unchecked against measurements", "r²SCAN": -1.58, "HSE06": -1.61, "PBEsol": -1.62}, {"member": "α-cristobalite SiO₂(101) with 2.4 OSiMe₃ and 2.4 OH per nm²", "note": "2p3/2 of Al in AlCl3, bonded to 3 Cl, and to O of the surface; counted from free AlCl3's Al bonded to 3 Cl; its sort is unchecked against measurements", "r²SCAN": -2.31, "HSE06": -2.36, "PBEsol": -2.38}], "agreement": {"margin": 0.1, "all methods": {"on_each_member's_sign": {"agree": 5, "disagree": 0}, "on_each_pair's_order": {"agree": 9, "disagree": 0, "too_close_to_tell": 1}}, "HSE06 against r²SCAN": {"on_each_member's_sign": {"agree": 5, "disagree": 0}, "on_each_pair's_order": {"agree": 9, "disagree": 0, "too_close_to_tell": 1}, "mean_difference": -0.04, "mean_absolute_difference_as_percent_of_the_mean_size": 2.1, "mean_absolute_difference_in_changes_between_members_as_percent_of_their_mean_size": 2.4}, "PBEsol against r²SCAN": {"on_each_member's_sign": {"agree": 5, "disagree": 0}, "on_each_pair's_order": {"agree": 9, "disagree": 0, "too_close_to_tell": 1}, "mean_difference": -0.056, "mean_absolute_difference_as_percent_of_the_mean_size": 3.0, "mean_absolute_difference_in_changes_between_members_as_percent_of_their_mean_size": 2.4}}}, {"quantity": "Cl 2p3/2 binding energy from the clean face's vacuum level, in eV", "methods_and_checks": ["Plane-wave PAW DFT in VASP 6.6.1, as the difference of total energies with and without a core hole, corrected on a surface for the hole's periodic images. Each functional takes the same structure, which r²SCAN+rVV10 in our DFT code relaxed, mostly from a learned potential's proposal. Each element's binding energies are tied to one measured line, so the functionals' agreement on their size shows little, and it's their changes between members that test them. The runs have a frozen core, and on our test molecules r²SCAN's 2p shifts of Al, Si, P and S were on average 6 to 7% larger than all-electron PySCF's, by up to 0.6 eV, and some metals' were off by as large a share or more. A small shift whose initial- and final-state parts nearly cancel can be off by a larger one. A member with unlike atoms of an element gives the sort that its note names. Unless the quantity names an element, that atom can be of another element from one member to the next, as the one that binds comes first. Outside metals each face has its own zero, its vacuum level, so a change of binding energy between faces includes that of their potentials, and spectra wouldn't show it as it stands. Members can differ in their site and coverage, and their own records have the known errors."], "members": [{"member": "α-cristobalite SiO₂(101) with 4.9 Si–CH₃ per nm²", "note": "2p3/2 of Cl in AlCl3, bonded to Al; its sort is unchecked against measurements", "r²SCAN": 203.96, "HSE06": 203.93, "PBEsol": 203.95}, {"member": "α-cristobalite SiO₂(101) with 4.9 F per nm²", "note": "2p3/2 of Cl in AlCl3, bonded to Al; its sort is unchecked against measurements", "r²SCAN": 205.14, "HSE06": 205.13, "PBEsol": 205.12}, {"member": "α-cristobalite SiO₂(101) with 4.9 Si–H per nm²", "note": "2p3/2 of Cl in AlCl3, bonded to Al; its sort is unchecked against measurements", "r²SCAN": 204.41, "HSE06": 204.38, "PBEsol": 204.4}, {"member": "α-cristobalite SiO₂(101) with 4.9 single silanols per nm²", "note": "2p3/2 of Cl in AlCl3, bonded to Al; the mean of 1 at 204.75 and 2 at 205.03 in r²SCAN; its sort is unchecked against measurements", "r²SCAN": 204.94, "HSE06": 204.92, "PBEsol": 204.94}, {"member": "α-cristobalite SiO₂(101) with 2.4 OSiMe₃ and 2.4 OH per nm²", "note": "2p3/2 of Cl in AlCl3, bonded to Al; its sort is unchecked against measurements", "r²SCAN": 204.16, "HSE06": 204.13, "PBEsol": 204.14}], "agreement": {"margin": 0.1, "all methods": {"on_each_member's_sign": {"agree": 5, "disagree": 0}, "on_each_pair's_order": {"agree": 10, "disagree": 0}}, "HSE06 against r²SCAN": {"on_each_member's_sign": {"agree": 5, "disagree": 0}, "on_each_pair's_order": {"agree": 10, "disagree": 0}, "mean_difference": -0.024, "mean_absolute_difference_as_percent_of_the_mean_size": 0.0, "mean_absolute_difference_in_changes_between_members_as_percent_of_their_mean_size": 1.6}, "PBEsol against r²SCAN": {"on_each_member's_sign": {"agree": 5, "disagree": 0}, "on_each_pair's_order": {"agree": 10, "disagree": 0}, "mean_difference": -0.012, "mean_absolute_difference_as_percent_of_the_mean_size": 0.0, "mean_absolute_difference_in_changes_between_members_as_percent_of_their_mean_size": 1.6}}}, {"quantity": "shift from free AlCl3's Cl bonded to Al, in eV", "methods_and_checks": ["Plane-wave PAW DFT in VASP 6.6.1, as the difference of total energies with and without a core hole, corrected on a surface for the hole's periodic images. Each functional takes the same structure, which r²SCAN+rVV10 in our DFT code relaxed, mostly from a learned potential's proposal. Each element's binding energies are tied to one measured line, so the functionals' agreement on their size shows little, and it's their changes between members that test them. The runs have a frozen core, and on our test molecules r²SCAN's 2p shifts of Al, Si, P and S were on average 6 to 7% larger than all-electron PySCF's, by up to 0.6 eV, and some metals' were off by as large a share or more. A small shift whose initial- and final-state parts nearly cancel can be off by a larger one. A member with unlike atoms of an element gives the sort that its note names. Unless the quantity names an element, that atom can be of another element from one member to the next, as the one that binds comes first. Outside metals each face has its own zero, its vacuum level, so a change of binding energy between faces includes that of their potentials, and spectra wouldn't show it as it stands. Members can differ in their site and coverage, and their own records have the known errors."], "members": [{"member": "α-cristobalite SiO₂(101) with 4.9 Si–CH₃ per nm²", "note": "2p3/2 of Cl in AlCl3, bonded to Al; counted from free AlCl3's Cl bonded to Al; its sort is unchecked against measurements", "r²SCAN": -2.47, "HSE06": -2.5, "PBEsol": -2.49}, {"member": "α-cristobalite SiO₂(101) with 4.9 F per nm²", "note": "2p3/2 of Cl in AlCl3, bonded to Al; counted from free AlCl3's Cl bonded to Al; its sort is unchecked against measurements", "r²SCAN": -1.29, "HSE06": -1.29, "PBEsol": -1.32}, {"member": "α-cristobalite SiO₂(101) with 4.9 Si–H per nm²", "note": "2p3/2 of Cl in AlCl3, bonded to Al; counted from free AlCl3's Cl bonded to Al; its sort is unchecked against measurements", "r²SCAN": -2.02, "HSE06": -2.05, "PBEsol": -2.04}, {"member": "α-cristobalite SiO₂(101) with 4.9 single silanols per nm²", "note": "2p3/2 of Cl in AlCl3, bonded to Al; the mean of 1 at -1.68 and 2 at -1.40 in r²SCAN; counted from free AlCl3's Cl bonded to Al; its sort is unchecked against measurements", "r²SCAN": -1.49, "HSE06": -1.5, "PBEsol": -1.51}, {"member": "α-cristobalite SiO₂(101) with 2.4 OSiMe₃ and 2.4 OH per nm²", "note": "2p3/2 of Cl in AlCl3, bonded to Al; counted from free AlCl3's Cl bonded to Al; its sort is unchecked against measurements", "r²SCAN": -2.27, "HSE06": -2.3, "PBEsol": -2.3}], "agreement": {"margin": 0.1, "all methods": {"on_each_member's_sign": {"agree": 5, "disagree": 0}, "on_each_pair's_order": {"agree": 10, "disagree": 0}}, "HSE06 against r²SCAN": {"on_each_member's_sign": {"agree": 5, "disagree": 0}, "on_each_pair's_order": {"agree": 10, "disagree": 0}, "mean_difference": -0.02, "mean_absolute_difference_as_percent_of_the_mean_size": 1.0, "mean_absolute_difference_in_changes_between_members_as_percent_of_their_mean_size": 2.5}, "PBEsol against r²SCAN": {"on_each_member's_sign": {"agree": 5, "disagree": 0}, "on_each_pair's_order": {"agree": 10, "disagree": 0}, "mean_difference": -0.024, "mean_absolute_difference_as_percent_of_the_mean_size": 1.3, "mean_absolute_difference_in_changes_between_members_as_percent_of_their_mean_size": 1.0}}}, {"quantity": "shift from the substrate's own line, of a surface atom that the species has changed, in eV", "methods_and_checks": ["Plane-wave PAW DFT in VASP 6.6.1, as the difference of total energies with and without a core hole, corrected on a surface for the hole's periodic images. Each functional takes the same structure, which r²SCAN+rVV10 in our DFT code relaxed, mostly from a learned potential's proposal. Each element's binding energies are tied to one measured line, so the functionals' agreement on their size shows little, and it's their changes between members that test them. The runs have a frozen core, and on our test molecules r²SCAN's 2p shifts of Al, Si, P and S were on average 6 to 7% larger than all-electron PySCF's, by up to 0.6 eV, and some metals' were off by as large a share or more. A small shift whose initial- and final-state parts nearly cancel can be off by a larger one. A member with unlike atoms of an element gives the sort that its note names. Unless the quantity names an element, that atom can be of another element from one member to the next, as the one that binds comes first. Outside metals each face has its own zero, its vacuum level, so a change of binding energy between faces includes that of their potentials, and spectra wouldn't show it as it stands. Members can differ in their site and coverage, and their own records have the known errors."], "members": [{"member": "α-cristobalite SiO₂(101) with 4.9 Si–CH₃ per nm²", "note": "1s of surface O bonded to 2 Si, and to Al of the species; its sort is unchecked against measurements", "r²SCAN": 1.5, "HSE06": 1.52, "PBEsol": 1.43}, {"member": "α-cristobalite SiO₂(101) with 4.9 Si–H per nm²", "note": "1s of surface O bonded to 2 Si, and to Al of the species; its sort is unchecked against measurements", "r²SCAN": 1.29, "HSE06": 1.32, "PBEsol": 1.22}, {"member": "α-cristobalite SiO₂(101) with 4.9 single silanols per nm²", "note": "1s of surface O bonded to H and Si, and to Al of the species; its sort is unchecked against measurements", "r²SCAN": 2.04, "HSE06": 2.06, "PBEsol": 1.94}, {"member": "α-cristobalite SiO₂(101) with 2.4 OSiMe₃ and 2.4 OH per nm²", "note": "1s of surface O bonded to H and Si, and to Al of the species; its sort is unchecked against measurements", "r²SCAN": 2.43, "HSE06": 2.44, "PBEsol": 2.29}], "agreement": {"margin": 0.1, "all methods": {"on_each_member's_sign": {"agree": 4, "disagree": 0}, "on_each_pair's_order": {"agree": 6, "disagree": 0}}, "HSE06 against r²SCAN": {"on_each_member's_sign": {"agree": 4, "disagree": 0}, "on_each_pair's_order": {"agree": 6, "disagree": 0}, "mean_difference": 0.02, "mean_absolute_difference_as_percent_of_the_mean_size": 1.1, "mean_absolute_difference_in_changes_between_members_as_percent_of_their_mean_size": 1.5}, "PBEsol against r²SCAN": {"on_each_member's_sign": {"agree": 4, "disagree": 0}, "on_each_pair's_order": {"agree": 6, "disagree": 0}, "mean_difference": -0.095, "mean_absolute_difference_as_percent_of_the_mean_size": 5.2, "mean_absolute_difference_in_changes_between_members_as_percent_of_their_mean_size": 6.1}}}]}